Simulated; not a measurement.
{"formula": "Ca2ZnAl3", "space_group": "Cm", "property": "surface energy and work function", "of": {"face": "(0 1 0)", "termination": "Ca2ZnAl3, with Ca2ZnAl3 at 2.27 Å beneath it as cut"}, "method": {"name": "r²SCAN on a slab", "program": "dft", "known_error": "In our r²SCAN tests, work functions were 0.2 eV too low on average and up to 0.7 (37 faces of 16 crystals), and five elements' mean surface energies within 21% of measurement; compounds' are untested."}, "notes": ["The surface stress is rough: in our test on one face of a metal, it went from 0.8 to 1.9 N/m with the mesh and the thickness.", "The cut breaks 20.7 Ca–Al (3.12 to 3.39 Å), 6.9 Ca–Zn (3.14 to 3.37 Å), 3.4 Al–Al (2.68 Å), 3.4 Ca–Ca (3.89 Å) and 3.4 Zn–Al (2.63 Å) bonds per nm², for the two new faces together.", "The slab is bare and stoichiometric. A learned potential (PET-OMat) chose its cut and starting positions, from which r²SCAN relaxed it. A reconstruction may have been missed, and no other thickness was tried."], "structure": {"cell": {"a": 10.722, "b": 4.548, "c": 7.443, "beta": 133.29}, "sites": [["Ca", "2a", 0, 0, 0], ["Ca", "2a", 0.095, 0, 0.5967], ["Zn", "2a", 0.3821, 0, 0.5723], ["Al", "2a", 0.3857, 0, 0.2001], ["Al", "2a", 0.7037, 0, 0.01], ["Al", "2a", 0.714, 0, 0.4002]], "relaxed_in": "r²SCAN", "starting_structure": "a calculated one from the Alexandria database", "slab": {"atoms": 30, "thickness_A": 11.4, "surface_cell": {"a": 7.44, "b": 7.81, "gamma": 89.3}}}, "values": {"surface_energy_J_per_m2": 1.05, "work_function_eV": 3.7, "tensile_surface_stress_averaged_over_directions_N_per_m": 0.9, "outer_atoms_move_out_from_slab_middle_A": {"Al": {"least": -0.06, "greatest": 0.08}, "Ca": 0.1, "Zn": -0.12}}, "ground_state": {"method": "r²SCAN", "program": "dft", "energy_above_hull_meV_per_atom": 13, "magnetic_order": "none"}, "run_times": {"this_property": ["The learned potential PET-OMat, first guess at the structure, which DFT may not use (6 atoms): 16 s on 4 vCPUs (AMD EPYC).", "The learned potential PET-OMat, screening and relaxations of candidate slabs, 3 runs (at most 112 atoms): from 25 s (1 face) to 2.9 min (16 faces) on 16 vCPUs (Intel Xeon), summing to 4.0 min.", "r²SCAN relaxation in a fixed cell, 3 runs (cell with vacuum): from 10 s (18 atoms, 64 k-points, 4 steps) to 23 s (30 atoms, 25 k-points, 5 steps) on 16 vCPUs (AMD EPYC), summing to 47 s.", "r²SCAN single point, 6 runs: from 13 s (18 atoms, 144 k-points, cell with vacuum) to 25 s (6 atoms, 12×12×12 k-mesh) on 16 vCPUs, summing to 1.9 min.", "Together these used 1.8 vCPU-hours.", "These runs were for 3 cuts of its faces together."]}}